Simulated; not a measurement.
{"material": "amorphous Al₀.₈Ge₀.₂O₁.₆ on Ge", "family": "amorphous insulators on silicon, germanium and other cubic channels", "design": {"channel": "Ge", "host": "Al", "guest": "Ge", "share": 0.2, "nitrogen": 0}, "what": "one periodic stack of amorphous Al₀.₈Ge₀.₂O₁.₆ and Ge(001), with two interfaces", "formula": "Al44Ge99O104", "method": "A stack is periodic, with two abrupt interfaces on Ge(001), and has no native oxide, interlayer, hydrogen or fixed charge. The insulator has just enough extra anions to take the electrons of the faces' cut bonds. The insulator was melted and quenched between the faces by the learned potential PET-MAD, with every mass set to 25 u, under restraints that keep the channel whole, its back bonds free of anions, the anions apart and the film unpolarised. Then r²SCAN relaxed it for up to about eight steps at one k-point, with the channel's inner planes held, and lined up the two sides by the potentials at their atoms. The insulator's edges are medians over 6 cells of the glass alone, which PET-MAD quenched and r²SCAN relaxed. They are from PBE0 with 1/ε∞ of exact exchange, in one snapshot of PET-MAD's zero-point and 300 K vibrations. The channel's edges are HSE06's at r²SCAN's lattice, with the valence edge raised as spin–orbit coupling raises r²SCAN's. The code is our DFT code, but for the channel's lattice and spin–orbit shift and the glass's ε∞, which are VASP's.", "check_against_measurements": {"summary": "This method failed its check, against internal photoemission from one group on 12 channels and photoemission from seven groups on silicon. Between channels, a change in the insulator's conduction edge over the channel's valence edge was 0.68 eV off (root mean square), where 0.5 was allowed and predicting no change gives 0.70. A change of insulator was 0.69 eV off for electrons, against 0.64, and 0.87 for holes, against 0.92. Without silica, both were about twice as far off as predicting no change. Against internal photoemission, the conduction edges of insulators other than silica lay 0.5 eV too low on silicon, on average, and 0.5 eV too high on germanium. Barriers for holes were 0.7 eV too high on average, and Al₂O₃'s and HfO₂'s on silicon 0.9 to 2.3 eV too high. Nine of the alloy channels weren't compared, SiGe among them. The channel's gap, which the barrier for electrons subtracts, is unchecked, as are the density, the permittivity and the bonds.", "properties": {}}, "caveats": ["The potential feels no long-range field, and it sets where the ions near the interface end up, and so the interface's dipole. Melting eight pairs again in r²SCAN moved their mean barriers by up to 0.7 eV, and the standard errors leave that out.", "A stack has a gap if r²SCAN gives it over 0.3 eV at its one k-point. The others are averaged in, and the mean is unsound if they are the majority.", "By our own rule, a cell is partly crystallised if its cations' strongest Bragg peak is over half a perfect crystal's. Glassy ones have 0.15 to 0.4 of it, and some lie between.", "The hybrid's gaps of these glasses can miss those of real films by about 2 eV either way. Silica's is 9.9 eV against a measured 8.9 (Afanas'ev and Stesmans, 2000)."], "against_photoemission": "This very pair wasn't compared. In the check's Al₂O₃ on Ge, the insulator's conduction edge over the channel's valence edge is 0.58 eV above one group's measured value, and the barrier for holes is 0.48 eV above what follows from that group's gap of the insulator. This design may miss by another amount.", "this_stack": {"electron_barrier_ev": null, "hole_barrier_ev": null, "r2scan_gap_at_one_k_point_ev": 0.273}, "mean_of_all_stacks": {"electron_barrier_ev": null, "hole_barrier_ev": null, "percent_with_a_gap": 40.0}, "partly_crystallised": false, "strongest_bragg_peak_of_the_cations": 0.173, "mean_atom_of_the_channel_faces": {"bonds_to_insulator_anions": 2.125, "bonds_to_insulator_cations": 0.062, "bonds_along_the_face": 0.0, "share_with_under_four_bonds": 0.0}, "largest_force_left_ev_angstrom": 0.059, "quench_ps": 13.8, "structure_from_learned_potential": {"lattice_angstrom": [[11.361, 0.0, 0.0], [0.0, 11.361, 0.0], [0.0, 0.0, 32.182]], "sites_fractional": [["Ge", 0.0267, 0.0214, 0.429], ["Ge", 0.2404, 0.229, 0.4423], ["Ge", 0.9897, 0.4914, 0.4517], ["Ge", 0.2775, 0.7682, 0.4383], ["Ge", 0.4936, 0.9701, 0.4605], ["Ge", 0.7218, 0.2236, 0.4506], ["Ge", 0.5373, 0.5381, 0.4424], ["Ge", 0.7525, 0.741, 0.4276], ["Ge", 0.1265, 0.3779, 0.4029], ["Ge", 0.3904, 0.1119, 0.4029], ["Ge", 0.1364, 0.8708, 0.3927], ["Ge", 0.3895, 0.6304, 0.396], ["Ge", 0.6319, 0.3762, 0.4021], ["Ge", 0.8679, 0.1352, 0.3978], ["Ge", 0.6187, 0.8899, 0.3969], ["Ge", 0.8893, 0.61, 0.3957], ["Ge", 0.0006, 0.2588, 0.355], ["Ge", 0.2594, 0.006, 0.3531], ["Ge", 0.002, 0.748, 0.3527], ["Ge", 0.2524, 0.5015, 0.3563], ["Ge", 0.5004, 0.2514, 0.357], ["Ge", 0.7513, 0.0038, 0.353], ["Ge", 0.5064, 0.7571, 0.3517], ["Ge", 0.7524, 0.4947, 0.3536], ["Ge", 0.125, 0.125, 0.3089], ["Ge", 0.375, 0.375, 0.3089], ["Ge", 0.125, 0.625, 0.3089], ["Ge", 0.375, 0.875, 0.3089], ["Ge", 0.625, 0.125, 0.3089], ["Ge", 0.875, 0.375, 0.3089], ["Ge", 0.625, 0.625, 0.3089], ["Ge", 0.875, 0.875, 0.3089], ["Ge", 0.0, 0.0, 0.2648], ["Ge", 0.25, 0.25, 0.2648], ["Ge", 0.0, 0.5, 0.2648], ["Ge", 0.25, 0.75, 0.2648], ["Ge", 0.5, 0.0, 0.2648], ["Ge", 0.75, 0.25, 0.2648], ["Ge", 0.5, 0.5, 0.2648], ["Ge", 0.75, 0.75, 0.2648], ["Ge", 0.125, 0.375, 0.2206], ["Ge", 0.375, 0.125, 0.2206], ["Ge", 0.125, 0.875, 0.2206], ["Ge", 0.375, 0.625, 0.2206], ["Ge", 0.625, 0.375, 0.2206], ["Ge", 0.875, 0.125, 0.2206], ["Ge", 0.625, 0.875, 0.2206], ["Ge", 0.875, 0.625, 0.2206], ["Ge", 0.0, 0.25, 0.1765], ["Ge", 0.25, 0.0, 0.1765], ["Ge", 0.0, 0.75, 0.1765], ["Ge", 0.25, 0.5, 0.1765], ["Ge", 0.5, 0.25, 0.1765], ["Ge", 0.75, 0.0, 0.1765], ["Ge", 0.5, 0.75, 0.1765], ["Ge", 0.75, 0.5, 0.1765], ["Ge", 0.125, 0.125, 0.1324], ["Ge", 0.375, 0.375, 0.1324], ["Ge", 0.125, 0.625, 0.1324], ["Ge", 0.375, 0.875, 0.1324], ["Ge", 0.625, 0.125, 0.1324], ["Ge", 0.875, 0.375, 0.1324], ["Ge", 0.625, 0.625, 0.1324], ["Ge", 0.875, 0.875, 0.1324], ["Ge", 0.0057, 0.0008, 0.0865], ["Ge", 0.2476, 0.2507, 0.0862], ["Ge", 0.9977, 0.5084, 0.0881], ["Ge", 0.2526, 0.7458, 0.0857], ["Ge", 0.4977, 0.0068, 0.0872], ["Ge", 0.7446, 0.2551, 0.0865], ["Ge", 0.4992, 0.5058, 0.0857], ["Ge", 0.748, 0.7517, 0.0881], ["Ge", 0.1257, 0.3882, 0.045], ["Ge", 0.381, 0.1348, 0.0402], ["Ge", 0.1271, 0.8677, 0.0412], ["Ge", 0.3855, 0.6339, 0.0371], ["Ge", 0.6233, 0.3867, 0.0401], ["Ge", 0.884, 0.1388, 0.0456], ["Ge", 0.6313, 0.8857, 0.0456], ["Ge", 0.8777, 0.638, 0.0433], ["Ge", 0.9696, 0.2993, 0.0023], ["Ge", 0.2823, 0.973, 0.0021], ["Ge", 0.9717, 0.7785, 0.9931], ["Ge", 0.2634, 0.4901, 0.9974], ["Ge", 0.4807, 0.2857, 0.9927], ["Ge", 0.7733, 0.9997, 0.0046], ["Ge", 0.5085, 0.7877, 0.9922], ["Ge", 0.7627, 0.5103, 0.9975], ["Al", 0.2536, 0.4809, 0.694], ["O", 0.4747, 0.4788, 0.8383], ["O", 0.0557, 0.3057, 0.6142], ["Al", 0.4594, 0.1511, 0.7839], ["Al", 0.2994, 0.0733, 0.6362], ["Al", 0.623, 0.1309, 0.9256], ["O", 0.9672, 0.7958, 0.834], ["Al", 0.3393, 0.4057, 0.8464], ["O", 0.9918, 0.1006, 0.6783], ["O", 0.71, 0.6895, 0.7121], ["O", 0.7772, 0.839, 0.5433], ["Al", 0.7394, 0.8394, 0.7194], ["O", 0.57, 0.0883, 0.8111], ["Al", 0.9687, 0.4495, 0.708], ["O", 0.4378, 0.0485, 0.5075], ["O", 0.9637, 0.2958, 0.7138], ["O", 0.5896, 0.8647, 0.8535], ["O", 0.5702, 0.871, 0.5982], ["Al", 0.794, 0.5837, 0.6735], ["Ge", 0.1559, 0.0145, 0.911], ["O", 0.3132, 0.2371, 0.6169], ["O", 0.8825, 0.3964, 0.4737], ["O", 0.6161, 0.928, 0.7128], ["Al", 0.5933, 0.7307, 0.8283], ["Al", 0.3181, 0.7867, 0.7895], ["O", 0.3957, 0.0477, 0.5913], ["O", 0.1569, 0.1714, 0.8992], ["Al", 0.1434, 0.6414, 0.7425], ["O", 0.0366, 0.2581, 0.9575], ["O", 0.9718, 0.9741, 0.4776], ["O", 0.4929, 0.3061, 0.7792], ["Al", 0.4351, 0.2992, 0.5906], ["O", 0.1857, 0.5507, 0.9566], ["Al", 0.6184, 0.1064, 0.707], ["O", 0.4418, 0.7082, 0.8155], ["O", 0.362, 0.9294, 0.6695], ["O", 0.1106, 0.1144, 0.8295], ["O", 0.3144, 0.1137, 0.8], ["Ge", 0.6603, 0.3406, 0.6552], ["O", 0.9325, 0.2692, 0.8716], ["O", 0.7199, 0.6966, 0.8003], ["O", 0.1184, 0.1791, 0.7576], ["Al", 0.0519, 0.0795, 0.514], ["Al", 0.3999, 0.3721, 0.5124], ["O", 0.4767, 0.4784, 0.4866], ["O", 0.6452, 0.6513, 0.4591], ["O", 0.1817, 0.0067, 0.535], ["O", 0.8649, 0.8899, 0.9826], ["Ge", 0.0264, 0.2265, 0.8024], ["Al", 0.5683, 0.1382, 0.5218], ["Al", 0.8198, 0.8197, 0.8231], ["O", 0.2261, 0.685, 0.4807], ["O", 0.7473, 0.2405, 0.5059], ["O", 0.1775, 0.9964, 0.6141], ["Al", 0.7291, 0.5942, 0.7554], ["Al", 0.9111, 0.8714, 0.5156], ["O", 0.4762, 0.0902, 0.733], ["O", 0.0026, 0.9922, 0.7667], ["Al", 0.9799, 0.7796, 0.8925], ["O", 0.8625, 0.3986, 0.9818], ["O", 0.0997, 0.6732, 0.8748], ["O", 0.3665, 0.3854, 0.9777], ["O", 0.2434, 0.6675, 0.7007], ["O", 0.4842, 0.2613, 0.5386], ["O", 0.1094, 0.5043, 0.7221], ["Al", 0.695, 0.6928, 0.9152], ["Ge", 0.0836, 0.4208, 0.8251], ["O", 0.3963, 0.8899, 0.9755], ["Al", 0.1073, 0.2083, 0.7036], ["O", 0.5863, 0.7914, 0.942], ["O", 0.0402, 0.9236, 0.9027], ["O", 0.0197, 0.8701, 0.6246], ["O", 0.2147, 0.6683, 0.7911], ["O", 0.6058, 0.2832, 0.7033], ["O", 0.3653, 0.4282, 0.5644], ["O", 0.5923, 0.6402, 0.8748], ["Ge", 0.4296, 0.6271, 0.8672], ["O", 0.2074, 0.1033, 0.6798], ["O", 0.3578, 0.8353, 0.5508], ["Al", 0.0942, 0.9918, 0.6618], ["Al", 0.2713, 0.821, 0.6976], ["Al", 0.5375, 0.0246, 0.6098], ["O", 0.2845, 0.0032, 0.8793], ["Al", 0.1572, 0.0342, 0.7834], ["O", 0.8034, 0.2689, 0.6491], ["O", 0.186, 0.6058, 0.5637], ["O", 0.0218, 0.5687, 0.4982], ["O", 0.6149, 0.4894, 0.763], ["Al", 0.4614, 0.9436, 0.7135], ["O", 0.5413, 0.0177, 0.9021], ["O", 0.128, 0.1188, 0.4587], ["O", 0.285, 0.3043, 0.4868], ["O", 0.8812, 0.8615, 0.6936], ["O", 0.1895, 0.0266, 0.9638], ["O", 0.2303, 0.4168, 0.8092], ["O", 0.5387, 0.2454, 0.9456], ["O", 0.7156, 0.5867, 0.9538], ["Al", 0.9176, 0.3652, 0.6186], ["Al", 0.7974, 0.2422, 0.8491], ["O", 0.6024, 0.1287, 0.4665], ["O", 0.311, 0.5327, 0.8816], ["O", 0.3792, 0.8331, 0.7402], ["O", 0.01, 0.5439, 0.8093], ["Ge", 0.2661, 0.1416, 0.8529], ["O", 0.4134, 0.6567, 0.6049], ["O", 0.8491, 0.5308, 0.7279], ["O", 0.8233, 0.8715, 0.7645], ["Al", 0.674, 0.7667, 0.5066], ["O", 0.3521, 0.2637, 0.8643], ["Al", 0.6408, 0.0206, 0.8511], ["O", 0.6006, 0.8919, 0.4885], ["O", 0.8203, 0.7797, 0.476], ["O", 0.9197, 0.4811, 0.656], ["Al", 0.085, 0.9273, 0.576], ["O", 0.9915, 0.7184, 0.945], ["O", 0.9618, 0.9928, 0.551], ["O", 0.8768, 0.1769, 0.8008], ["O", 0.633, 0.0649, 0.5654], ["O", 0.3951, 0.4536, 0.7105], ["O", 0.5686, 0.0885, 0.6557], ["O", 0.6754, 0.4891, 0.6628], ["O", 0.3916, 0.7563, 0.895], ["O", 0.0011, 0.2225, 0.5192], ["O", 0.7136, 0.3567, 0.8314], ["O", 0.7057, 0.0784, 0.9665], ["Al", 0.5869, 0.4028, 0.81], ["Ge", 0.8763, 0.8332, 0.6394], ["Al", 0.0474, 0.2824, 0.9052], ["Al", 0.3348, 0.9857, 0.5435], ["O", 0.8091, 0.7596, 0.8854], ["Al", 0.4973, 0.8704, 0.901], ["O", 0.1256, 0.8841, 0.7018], ["O", 0.3611, 0.8815, 0.4594], ["O", 0.2509, 0.4816, 0.6347], ["Al", 0.069, 0.6893, 0.8173], ["Al", 0.8698, 0.185, 0.6922], ["Ge", 0.4789, 0.764, 0.5716], ["Al", 0.194, 0.3284, 0.632], ["Ge", 0.3074, 0.5548, 0.591], ["O", 0.8561, 0.383, 0.5687], ["O", 0.7871, 0.9478, 0.6232], ["Ge", 0.1223, 0.6679, 0.5198], ["O", 0.1048, 0.4208, 0.8837], ["O", 0.7807, 0.9732, 0.8276], ["O", 0.1911, 0.3315, 0.6861], ["Ge", 0.8811, 0.3138, 0.5222], ["O", 0.5776, 0.6928, 0.54], ["O", 0.2177, 0.899, 0.7947], ["O", 0.7087, 0.1472, 0.8797], ["O", 0.0446, 0.7936, 0.5367], ["Al", 0.9895, 0.8628, 0.7363], ["Al", 0.5161, 0.3916, 0.7324], ["O", 0.0237, 0.7262, 0.7571], ["Al", 0.1662, 0.5603, 0.9033], ["O", 0.5649, 0.3164, 0.6152], ["Al", 0.8473, 0.0304, 0.7788], ["Al", 0.7113, 0.9318, 0.5778], ["O", 0.8253, 0.6923, 0.6352], ["O", 0.772, 0.1068, 0.7258]]}, "structure_after_r2scan": {"lattice_angstrom": [[11.361, 0.0, 0.0], [0.0, 11.361, 0.0], [0.0, 0.0, 32.182]], "sites_fractional": [["Ge", 0.0211, 0.0127, 0.4307], ["Ge", 0.2327, 0.2198, 0.4443], ["Ge", 0.9832, 0.4829, 0.453], ["Ge", 0.2713, 0.7624, 0.4391], ["Ge", 0.4895, 0.9635, 0.4622], ["Ge", 0.7147, 0.214, 0.4521], ["Ge", 0.5312, 0.5279, 0.4437], ["Ge", 0.7478, 0.7306, 0.4297], ["Ge", 0.1226, 0.3725, 0.4027], ["Ge", 0.3835, 0.1095, 0.4018], ["Ge", 0.131, 0.8653, 0.3938], ["Ge", 0.3852, 0.6245, 0.3979], ["Ge", 0.6278, 0.3692, 0.4036], ["Ge", 0.8648, 0.1292, 0.3999], ["Ge", 0.6199, 0.881, 0.3965], ["Ge", 0.8862, 0.6038, 0.3955], ["Ge", 0.9959, 0.2539, 0.3557], ["Ge", 0.2548, 0.0004, 0.3535], ["Ge", 0.9983, 0.7446, 0.3527], ["Ge", 0.25, 0.4982, 0.3563], ["Ge", 0.4979, 0.2477, 0.3567], ["Ge", 0.7487, 0.0014, 0.3534], ["Ge", 0.5008, 0.7525, 0.3527], ["Ge", 0.7478, 0.4893, 0.3542], ["Ge", 0.125, 0.125, 0.3089], ["Ge", 0.375, 0.375, 0.3089], ["Ge", 0.125, 0.625, 0.3089], ["Ge", 0.375, 0.875, 0.3089], ["Ge", 0.625, 0.125, 0.3089], ["Ge", 0.875, 0.375, 0.3089], ["Ge", 0.625, 0.625, 0.3089], ["Ge", 0.875, 0.875, 0.3089], ["Ge", 0.0, 0.0, 0.2648], ["Ge", 0.25, 0.25, 0.2648], ["Ge", 0.0, 0.5, 0.2648], ["Ge", 0.25, 0.75, 0.2648], ["Ge", 0.5, 0.0, 0.2648], ["Ge", 0.75, 0.25, 0.2648], ["Ge", 0.5, 0.5, 0.2648], ["Ge", 0.75, 0.75, 0.2648], ["Ge", 0.125, 0.375, 0.2206], ["Ge", 0.375, 0.125, 0.2206], ["Ge", 0.125, 0.875, 0.2206], ["Ge", 0.375, 0.625, 0.2206], ["Ge", 0.625, 0.375, 0.2206], ["Ge", 0.875, 0.125, 0.2206], ["Ge", 0.625, 0.875, 0.2206], ["Ge", 0.875, 0.625, 0.2206], ["Ge", 0.0, 0.25, 0.1765], ["Ge", 0.25, 0.0, 0.1765], ["Ge", 0.0, 0.75, 0.1765], ["Ge", 0.25, 0.5, 0.1765], ["Ge", 0.5, 0.25, 0.1765], ["Ge", 0.75, 0.0, 0.1765], ["Ge", 0.5, 0.75, 0.1765], ["Ge", 0.75, 0.5, 0.1765], ["Ge", 0.125, 0.125, 0.1324], ["Ge", 0.375, 0.375, 0.1324], ["Ge", 0.125, 0.625, 0.1324], ["Ge", 0.375, 0.875, 0.1324], ["Ge", 0.625, 0.125, 0.1324], ["Ge", 0.875, 0.375, 0.1324], ["Ge", 0.625, 0.625, 0.1324], ["Ge", 0.875, 0.875, 0.1324], ["Ge", 0.0049, 0.9999, 0.0873], ["Ge", 0.2473, 0.2496, 0.0872], ["Ge", 0.9972, 0.508, 0.0888], ["Ge", 0.2511, 0.7452, 0.0865], ["Ge", 0.4966, 0.0062, 0.0876], ["Ge", 0.7437, 0.2543, 0.0874], ["Ge", 0.4986, 0.5042, 0.0862], ["Ge", 0.7473, 0.7511, 0.089], ["Ge", 0.1231, 0.3843, 0.0464], ["Ge", 0.3761, 0.1311, 0.0404], ["Ge", 0.1224, 0.8637, 0.0419], ["Ge", 0.3809, 0.6301, 0.0377], ["Ge", 0.62, 0.3814, 0.0404], ["Ge", 0.88, 0.1347, 0.0467], ["Ge", 0.6285, 0.8829, 0.0463], ["Ge", 0.8738, 0.6345, 0.044], ["Ge", 0.9676, 0.2941, 0.0048], ["Ge", 0.2766, 0.9682, 0.0035], ["Ge", 0.9649, 0.7745, 0.9942], ["Ge", 0.2588, 0.4859, 0.9991], ["Ge", 0.4747, 0.2806, 0.9941], ["Ge", 0.7686, 0.9967, 0.0061], ["Ge", 0.5026, 0.7835, 0.9947], ["Ge", 0.76, 0.5034, 0.9994], ["Al", 0.2395, 0.4646, 0.6962], ["O", 0.4618, 0.4643, 0.8409], ["O", 0.0433, 0.2884, 0.6164], ["Al", 0.4461, 0.1355, 0.7863], ["Al", 0.2892, 0.0555, 0.6394], ["Al", 0.6107, 0.1198, 0.9274], ["O", 0.9548, 0.7809, 0.8358], ["Al", 0.3267, 0.3908, 0.849], ["O", 0.9778, 0.0857, 0.6804], ["O", 0.6985, 0.6745, 0.7148], ["O", 0.768, 0.8282, 0.5446], ["Al", 0.7264, 0.8243, 0.7231], ["O", 0.555, 0.0709, 0.8137], ["Al", 0.9548, 0.4341, 0.7109], ["O", 0.4318, 0.0349, 0.5099], ["O", 0.9508, 0.2802, 0.7163], ["O", 0.575, 0.8502, 0.8561], ["O", 0.5597, 0.8565, 0.5996], ["Al", 0.7813, 0.5685, 0.6764], ["Ge", 0.1443, 0.002, 0.9127], ["O", 0.3022, 0.2216, 0.6189], ["O", 0.8777, 0.3874, 0.4753], ["O", 0.6028, 0.9116, 0.7157], ["Al", 0.5783, 0.7162, 0.8308], ["Al", 0.304, 0.7705, 0.7918], ["O", 0.3857, 0.0325, 0.5937], ["O", 0.1449, 0.1586, 0.9011], ["Al", 0.13, 0.6275, 0.7438], ["O", 0.034, 0.2477, 0.9606], ["O", 0.9666, 0.9629, 0.4792], ["O", 0.48, 0.2904, 0.7816], ["Al", 0.4239, 0.2836, 0.5928], ["O", 0.175, 0.5415, 0.9587], ["Al", 0.6052, 0.0926, 0.7095], ["O", 0.4265, 0.6942, 0.8184], ["O", 0.349, 0.9162, 0.6721], ["O", 0.0978, 0.1005, 0.8318], ["O", 0.301, 0.0981, 0.8021], ["Ge", 0.6474, 0.3268, 0.6577], ["O", 0.9158, 0.2574, 0.8764], ["O", 0.7052, 0.6819, 0.803], ["O", 0.1059, 0.1631, 0.7595], ["Al", 0.0442, 0.0668, 0.5164], ["Al", 0.3943, 0.3606, 0.5147], ["O", 0.4705, 0.4652, 0.4876], ["O", 0.6405, 0.6409, 0.4603], ["O", 0.1734, 0.9953, 0.5372], ["O", 0.8612, 0.888, 0.9842], ["Ge", 0.0148, 0.2116, 0.8037], ["Al", 0.5608, 0.1264, 0.5245], ["Al", 0.8055, 0.8034, 0.8276], ["O", 0.2245, 0.6819, 0.4831], ["O", 0.7405, 0.2307, 0.5072], ["O", 0.1682, 0.9788, 0.6165], ["Al", 0.7148, 0.5788, 0.7582], ["Al", 0.9034, 0.8605, 0.5174], ["O", 0.463, 0.0753, 0.7353], ["O", 0.9897, 0.9775, 0.7698], ["Al", 0.9699, 0.7668, 0.8938], ["O", 0.8617, 0.3934, 0.9841], ["O", 0.0874, 0.6591, 0.8766], ["O", 0.3623, 0.3821, 0.9796], ["O", 0.2288, 0.6543, 0.7019], ["O", 0.4757, 0.2482, 0.5407], ["O", 0.096, 0.4895, 0.7241], ["Al", 0.6835, 0.6802, 0.9168], ["Ge", 0.0701, 0.4048, 0.8278], ["O", 0.391, 0.8847, 0.9772], ["Al", 0.0938, 0.1931, 0.7057], ["O", 0.5767, 0.7792, 0.9443], ["O", 0.0286, 0.9111, 0.9044], ["O", 0.0055, 0.8585, 0.6267], ["O", 0.2009, 0.652, 0.7926], ["O", 0.5911, 0.2694, 0.7054], ["O", 0.3566, 0.4145, 0.5664], ["O", 0.5792, 0.6263, 0.8774], ["Ge", 0.4165, 0.6121, 0.8702], ["O", 0.1936, 0.0896, 0.6814], ["O", 0.3489, 0.8221, 0.5514], ["Al", 0.0811, 0.9777, 0.6641], ["Al", 0.2573, 0.8077, 0.7002], ["Al", 0.5274, 0.0099, 0.6123], ["O", 0.2736, 0.99, 0.8815], ["Al", 0.1447, 0.0185, 0.7862], ["O", 0.7908, 0.2547, 0.6513], ["O", 0.1788, 0.5929, 0.5648], ["O", 0.02, 0.5605, 0.4986], ["O", 0.6001, 0.4743, 0.7654], ["Al", 0.4489, 0.9282, 0.7163], ["O", 0.5303, 0.0036, 0.9054], ["O", 0.1245, 0.108, 0.46], ["O", 0.2795, 0.2918, 0.4887], ["O", 0.8676, 0.8473, 0.6967], ["O", 0.1771, 0.011, 0.9655], ["O", 0.2165, 0.3984, 0.8121], ["O", 0.5283, 0.2371, 0.9468], ["O", 0.7099, 0.5762, 0.9554], ["Al", 0.9058, 0.3496, 0.6214], ["Al", 0.7847, 0.229, 0.8519], ["O", 0.5951, 0.1171, 0.4686], ["O", 0.2969, 0.518, 0.8837], ["O", 0.3651, 0.818, 0.7425], ["O", 0.9959, 0.5277, 0.812], ["Ge", 0.2538, 0.1282, 0.855], ["O", 0.404, 0.6425, 0.6061], ["O", 0.8341, 0.5131, 0.7308], ["O", 0.8107, 0.8568, 0.7678], ["Al", 0.6665, 0.7542, 0.5081], ["O", 0.3422, 0.2486, 0.8664], ["Al", 0.6272, 0.0058, 0.854], ["O", 0.5944, 0.8775, 0.4878], ["O", 0.8152, 0.7682, 0.4777], ["O", 0.9072, 0.4652, 0.6588], ["Al", 0.0744, 0.9144, 0.5786], ["O", 0.9768, 0.7077, 0.9467], ["O", 0.9529, 0.9813, 0.5528], ["O", 0.8645, 0.1614, 0.8042], ["O", 0.6237, 0.0504, 0.5677], ["O", 0.3809, 0.4392, 0.7129], ["O", 0.5577, 0.073, 0.6581], ["O", 0.6626, 0.4753, 0.6644], ["O", 0.3797, 0.7406, 0.8986], ["O", 0.9929, 0.2103, 0.5189], ["O", 0.7004, 0.3424, 0.8336], ["O", 0.6961, 0.0754, 0.9691], ["Al", 0.5731, 0.3878, 0.8125], ["Ge", 0.8642, 0.8181, 0.6427], ["Al", 0.0347, 0.2692, 0.908], ["Al", 0.3259, 0.9731, 0.5458], ["O", 0.7962, 0.7471, 0.8865], ["Al", 0.4835, 0.8569, 0.9037], ["O", 0.1117, 0.8704, 0.7042], ["O", 0.3532, 0.8827, 0.4562], ["O", 0.2388, 0.4658, 0.6364], ["Al", 0.0551, 0.6732, 0.819], ["Al", 0.8561, 0.1699, 0.6948], ["Ge", 0.4688, 0.7499, 0.5728], ["Al", 0.182, 0.3113, 0.6341], ["Ge", 0.2974, 0.5398, 0.5933], ["O", 0.8489, 0.3698, 0.5706], ["O", 0.7742, 0.9315, 0.6259], ["Ge", 0.1189, 0.6598, 0.5213], ["O", 0.0915, 0.4072, 0.886], ["O", 0.7678, 0.9574, 0.8314], ["O", 0.1777, 0.3163, 0.688], ["Ge", 0.8746, 0.3031, 0.5238], ["O", 0.5672, 0.6811, 0.5404], ["O", 0.2037, 0.8826, 0.797], ["O", 0.695, 0.1334, 0.8815], ["O", 0.0369, 0.7822, 0.5386], ["Al", 0.9752, 0.8484, 0.7395], ["Al", 0.5015, 0.3769, 0.7351], ["O", 0.0098, 0.7103, 0.759], ["Al", 0.1531, 0.5465, 0.9054], ["O", 0.5541, 0.3009, 0.6171], ["Al", 0.8359, 0.0135, 0.7835], ["Al", 0.7019, 0.9174, 0.5801], ["O", 0.8162, 0.6764, 0.6382], ["O", 0.7573, 0.0938, 0.728]]}, "definitions": "The barrier for holes is the channel's valence edge less the insulator's, and that for electrons is the insulator's conduction edge less the channel's. By our own rule, the glass's valence edge passes over one filled level for every 20 anions, which in oxides usually puts it 0.2 to 0.7 eV under the highest, and with nitrogen can put it further. Its conduction edge passes over up to as many empty levels that are spread over fewer than ten atoms.", "notes_on_the_results": {"why_null": "Most of this design's stacks have no gap, so charge can cross their interfaces and pin the line-up. The mean barriers are left null, as are those of each stack with no gap."}, "run_times": ["r²SCAN and HSE06 on the channel's crystal in our DFT code (8 atoms): 44 s on 16 vCPUs (Intel Xeon).", "melt, quench and vibrations of the glass with PET-MAD, 6 runs (117 atoms): 2,836 to 7,201 s each on 4 vCPUs (AMD EPYC).", "r²SCAN relaxation of the glass in our DFT code, 6 runs (117 atoms): 116 to 403 s each on 16 vCPUs (AMD EPYC, Intel Xeon).", "levels of the glass in our DFT code, once with HSE06 and twice with dielectric-dependent PBE0, 6 runs (117 atoms): 180 to 620 s each on 16 vCPUs (AMD EPYC, Intel Xeon).", "melt and quench of the insulator on the channel with PET-MAD, 10 runs (247 atoms): 576 to 3,037 s each on 16 vCPUs (AMD EPYC, Intel Xeon).", "r²SCAN relaxation of the stack in our DFT code, 10 runs (247 atoms): 176 to 418 s each on 16 vCPUs (AMD EPYC, Intel Xeon)."]}